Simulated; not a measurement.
{"formula": "YGa6", "space_group": "P4/nbm", "property": "relaxed structure and formation energy", "method": {"name": "r²SCAN", "program": "dft", "known_error": "On alloys and other crystals with few anions or none in our tests, it missed measured formation enthalpies by 0.05 eV per atom and volumes by 1.5% on average."}, "notes": ["A learned potential took the relaxation's first steps, and DFT finished it. No distortion of lower symmetry was looked for, except any that an order of spins or orbitals brings, so the crystal may be unstable against one.", "The hull is built from a list of measured and predicted phases of these elements, in the same method. Most of those were relaxed by a learned potential and then loosely by DFT, which in a few left the potential's cell as it was.", "In our tests the cohesive energies of 22 transition metals missed by 0.4 eV per atom on average, and a compound carries its elements' errors in proportion.", "The states at the Fermi level are averaged over about 0.1 eV.", "A label such as Ga1 counts that element's sites, in the structure's order.", "Our list of phases has no other structure of this formula, so none was compared."], "structure": {"origin_choice": 2, "cell": {"a": 5.934, "c": 7.506}, "sites": [["Y", "2c", 0.75, 0.25, 0], ["Ga", "4g", 0.25, 0.25, 0.1617], ["Ga", "8m", 0.0635, 0.9365, 0.3498]], "relaxed_in": "r²SCAN", "before_relaxation": {"source": "a measured one from the Crystallography Open Database", "space_group": "P4/nbm", "origin_choice": 2, "cell": {"a": 5.947, "c": 7.549}, "sites": [["Y", "2c", 0.75, 0.25, 0], ["Ga", "4g", 0.25, 0.25, 0.161], ["Ga", "8m", 0.0641, 0.9359, 0.348]]}}, "values": {"formation_energy_eV_per_atom": -0.345, "energy_above_hull_meV_per_atom": 0, "cohesive_energy_eV_per_atom": 3.37, "band_gap_eV": 0.0, "states_at_fermi_level_per_eV_per_atom": 0.14, "unenhanced_sommerfeld_coefficient_mJ_per_K2_per_mol_of_atoms": 0.33, "density_g_per_cm3": 6.37, "volume_Å3_per_atom": 18.88, "magnetic_order": "none", "dimensions_of_bonding": 3, "is_polar": false, "nearest_neighbours_Å": {"Ga–Ga": 2.43, "Y–Ga": 3.06}, "neighbours": {"Y": "12 Ga (4 at 3.06 and 8 at 3.21 Å)", "Ga1": "5 Ga (1 at 2.43 and 4 at 2.58 Å) and 4 Y at 3.21 Å", "Ga2": "10 Ga (3 at 2.49 to 2.58 and 7 at 3.06 to 3.16 Å) and 1 Y at 3.06 Å"}, "lowest_mixture_of_other_formulas": [{"formula": "YGa4", "space_group": "P2_1/m", "share_of_atoms": 0.714, "formation_energy_eV_per_atom": -0.473, "structure_is_by_analogy": true}, {"formula": "Ga", "share_of_atoms": 0.286}], "energy_above_that_mixture_meV_per_atom": -8}, "measured": ["Measured at an unlisted temperature: a = 5.947 Å and c = 7.549 Å (Dopovidi Akademii Nauk Ukrains'koi RSR, Seriya B: Geologichni, Khimichni ta Biologichni Nauki, page 43, 1985; COD 1523759). The relaxed volume is 1.0% smaller. In the measured cell, the relaxed fractional coordinates put every atom within 0.02 Å of its measured place.", "Measured: volume 19.07 Å³/atom (diffraction)."], "notes_on_the_results": {"notes": ["The formation energy is relative to hcp Y (ferromagnetic in r²SCAN, unlike the real metal; the moments lower it by about 40 meV per atom) and α-Ga.", "The relaxed crystal is itself among the listed phases, one from the Materials Project, and the Materials Project or the COD lists a sample in its space group.", "No moments survive from a start with parallel spins.", "Its electrons could fill whole bands, but these overlap the next by at least 1.24 eV."]}, "run_times": {"relaxation_and_ground_state": ["r²SCAN single point, 4 runs (14 atoms): from 17 s (150 k-points, light settings) to 52 s (150 k-points, spin-polarised, light settings) on 4 vCPUs (AMD EPYC), summing to 2.4 min.", "r²SCAN relaxation (14 atoms, 150 k-points, 4 steps): 34 s on 16 vCPUs (AMD EPYC).", "r²SCAN single point with band energies (14 atoms, 192 k-points, bands at 90 k-points): 8 s on 16 vCPUs (AMD EPYC).", "Together these used 21 vCPU-minutes."]}}